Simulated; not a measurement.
{"step": "CH3CH(CH2)NC(CH2)N* → CH3C(CH2)NC(CH2)N* + H*", "face": "NiSi(111)", "about": "Part of a network of reactions for the thermal atomic layer deposition of NiSi on itself. The slab was cut from the crystal at rev-vdW-DF2's lattice (a = 5.156, b = 3.364, c = 5.600 Å), and is 8.2 Å thick, with its lowest 57% of atoms held and Ni and Si outermost. In rev-vdW-DF2 it had the lowest surface energy, by only 1 to 3%, of 39 endings of 9 low-index faces that aren't polar, each in its smallest cell, at chemical potentials midway between those of the film's equilibria with its two neighbouring solids. In rev-vdW-DF2's tests of this slab with Cl, CO and an adatom, a finer k-mesh than the energies' moved an energy of adsorption by up to 0.01 eV (0.8%), a wider cell (where the site was the same) by 0.009 eV (0.7%), and more held layers by 0.03 eV (2.3%), where the percentages are of those energies' mean size.", "method": "Plane-wave PAW DFT in our DFT code. rev-vdW-DF2 made the structures and vibrations, from starts that learned potentials proposed, and r²SCAN+rVV10, optB88-vdW and RPBE are single points on those structures. optB88-vdW is close kin to rev-vdW-DF2, so their agreement shows little, and RPBE has no dispersion, so it binds large fragments too weakly. A star marks what is adsorbed. Each fragment is alone in its cell on a clean face, where a film that grows is crowded and rough. Energies are electronic, with no zero-point energy unless they say so. The slab is Ni42Si48, with its lowest 51 atoms held, in a cell of 1.16 nm² by 25 Å, with a dipole correction. Its k-mesh is 2×2 shifted for structures and 3×3 shifted for energies, which are extrapolated from a Gaussian smearing of 0.2 eV. Each energy had a search for lower electronic states. rev-vdW-DF2's also tested for a magnet, and the other methods have spin only where it found one. Wavenumbers are with the slab held still, so by the reduced mass the stretch of a bond to one of its atoms is too low, by up to about half where that atom is much the lighter. Reactants and products are each at their lowest found, and apart, from runs that aren't among those timed here. Atoms count as bonded within 1.22 times the sum of their covalent radii plus 0.1 Å, and hollows of different stacking aren't told apart.", "search": "The learned potential PET-MAD began 18 scans and 40 guesses with the bonds half made, and refined the lowest, which it also tried at 24 other places. Another learned potential climbed from 32 copies of the lowest tops. DFT tried 3 of the lowest paths, and a lower one may exist. Moves between sites and conformers are taken to be faster than the step. One calculator jumped between all these structures, which is the likely cause of any warning on its trajectory's energy.", "known_errors": ["Against 15 barriers of small molecules on Ru, Rh, Ir and NiAl, derived from measurements (three are those of functionals that match molecular beams, one of them RPBE), the mean absolute error was 0.41 eV (46% of the mean size) in rev-vdW-DF2, 0.50 (55%) in r²SCAN+rVV10, 0.35 (39%) in optB88-vdW and 0.16 (18%) in RPBE. On average rev-vdW-DF2 put the 7 from the gas 0.56 eV (77%) too low, the 5 splittings on the surface 0.29 eV (31%) too low and the 3 recombinations 0.28 eV (22%) too high. In rev-vdW-DF2, 29 differences between them of over 0.2 eV (0.87 on average) were 58% off, and 86% had the right sign. So rev-vdW-DF2 missed our pass mark (0.2 eV and 25%, with differences under 50% off and 85% right in sign). RPBE met it. Trends between faces are barely tested. No measured case had a halogen, a precursor or a large ligand, or was on Mo or a silicide.", "A random 162 steps were searched again on PET-MAD alone, about three times as hard and from another seed. In rev-vdW-DF2 its top was over 0.1 eV lower (about 14% of a typical barrier) in 24, and that much higher in 11. Only 10 of the lower ones were converged saddles that lead to the products, and those were at most 0.5 eV lower.", "As a test of the program alone, VASP made r²SCAN+rVV10 single points on the same structures for 1099 steps of smaller fragments without spin. Its barriers differed from our DFT code's by a mean 0.004 eV (0.6% of their mean size), and by at most 0.03."], "outcome": "The top is a saddle that was converged on DFT's forces, with a negative curvature along its mode. DFT relaxations from its two sides gave the structures before and after it. Those could stop at 0.05 eV/Å, so either may be a shelf and no true minimum.", "top_above_the_reactants_eV": {"rev-vdW-DF2": 1.31, "r²SCAN+rVV10": 1.43, "optB88-vdW": 1.31, "RPBE": 1.21, "range": "0.22 eV, 17% of their mean size (0.12 eV without RPBE)"}, "reaction_energy_eV": {"rev-vdW-DF2": -0.01, "r²SCAN+rVV10": -0.14, "optB88-vdW": 0.03, "RPBE": 0.2, "range": "0.34 eV, of values near zero (0.17 eV without RPBE)", "signs": "differ, but only by RPBE's"}, "rates": {"about": "By transition-state theory, at kT/h over the highest in free energy of the top and the two sides, with no tunnelling, diffusion or count of equivalent paths. Where two fragments meet, a constant is per site, and is to be multiplied by both coverages. The adsorbate's atoms vibrate harmonically on a rigid slab, with imaginary modes and those under 50 cm⁻¹ raised to that, which understates the entropy of what is loosely bound.", "°C": [200, 300, 400], "forward": {"rev-vdW-DF2_zero_point_change_to_the_top_eV": -0.19, "rev-vdW-DF2_prefactor_over_the_top_at_300_°C_per_s": "1.7e+13", "log10_rate_constant_per_s": {"rev-vdW-DF2": [1.2, 3.4, 4.9], "r²SCAN+rVV10": [-0.1, 2.3, 4.0], "optB88-vdW": [1.1, 3.3, 4.9], "RPBE": [2.2, 4.2, 5.6], "range": [2.3, 1.9, 1.6], "range_without_RPBE": [1.3, 1.1, 0.9]}}, "backward": {"rev-vdW-DF2_zero_point_change_to_the_top_eV": -0.06, "rev-vdW-DF2_prefactor_over_the_top_at_300_°C_per_s": "4.1e+13", "log10_rate_constant_per_s": {"rev-vdW-DF2": [0.1, 2.5, 4.2], "r²SCAN+rVV10": [-2.6, 0.3, 2.4], "optB88-vdW": [0.5, 2.9, 4.5], "RPBE": [3.5, 5.3, 6.6], "range": [6.1, 5.0, 4.2], "range_without_RPBE": [3.1, 2.6, 2.1]}}}, "in_rev-vdW-DF2": {"apart": {"CH3CH(CH2)NC(CH2)N*": "C to 1 Si (×2); N to 1 Ni and 1 Si; N to 1 Si", "CH3C(CH2)NC(CH2)N*": "C to 1 Si (×3); N to 1 Si; N to 1 Ni and 1 Si", "H*": "H to 1 Si"}, "along_the_path": {"before": {"eV_against_the_top_on_the_structures_mesh": -0.06, "parting_C7–H8_Å": 1.19, "bonded": "N to 2 Si; N to 1 Si; C to 1 Si"}, "top": {"eV_against_the_top_on_the_structures_mesh": 0.0, "parting_C7–H8_Å": 1.46, "bonded": "N to 2 Si; N to 1 Si; H to 1 Si; C to 1 Si"}, "after": {"eV_against_the_top_on_the_structures_mesh": -0.26, "parting_C7–H8_Å": 2.36, "bonded": "N to 2 Si; N to 1 Si; H to 1 Si; C to 1 Si"}}, "at_the_top": {"bonds_to_the_slab_Å": {"N5–Si(s)": [1.78, 1.81], "N6–Si(s)": [1.88], "H8–Si(s)": [1.63], "C9–Si(s)": [1.95]}, "own_bonds_Å": {"C1–C4": 1.34, "C4–N5": 1.41, "C4–N6": 1.43, "N6–C7": 1.37, "C7–C9": 1.51, "C7–C12": 1.52}, "bader_charge_e": -2.8, "bader_charges_e": {"C1": -0.02, "C4": 0.65, "N5": -1.8, "N6": -1.36, "C7": 0.46, "C9": -0.58, "C12": 0.04}, "work_function_eV": {"clean": 4.92, "with_it": 4.11}, "largest_move_of_a_slab_atom_Å": 0.41, "wavenumbers_cm-1": "551i 100 134 163 203 241 257 270 303 330 385 471 505 573 612 646 680 736 745 813 874 920 948 989 1001 1009 1082 1109 1182 1196 1270 1356 1369 1372 1423 1432 1496 1598 2911 2947 2976 3014 3042 3076 3170", "structure_Å": "C1 0.00 0.00 2.94; H2 -0.69 -0.51 3.61; H3 0.34 1.00 3.19; C4 0.41 -0.58 1.80; N5 1.19 0.10 0.83; N6 -0.04 -1.88 1.39; C7 0.31 -3.04 2.03; H8 1.49 -3.58 1.36; C9 -0.55 -4.27 1.78; H10 -0.05 -5.14 2.24; H11 -1.52 -4.12 2.29; C12 0.96 -2.96 3.40; H13 0.20 -2.76 4.16; H14 1.72 -2.18 3.45; H15 1.42 -3.93 3.63; Si(s) 0.58 1.42 -0.25; Si(s) 2.33 -0.68 -0.29; Si(s) -0.75 -1.84 -0.35; Si(s) 2.18 -4.06 -0.04; Si(s) -1.06 -4.65 -0.06"}}, "run_times": ["a search for a fragment's poses with the learned potential PET-MAD (105 atoms): 869 s on 16 vCPUs (AMD EPYC).", "a search for a step's saddles with the learned potential PET-MAD (105 atoms): 759 s on 16 vCPUs (Intel Xeon).", "rev-vdW-DF2 search for a saddle and its ends in our DFT code, with the learned potential PET-MAD choosing the steps (105 atoms): 1,118 s on 16 vCPUs (Intel Xeon).", "rev-vdW-DF2 relaxation of a slab in our DFT code (90 atoms): 40 s on 16 vCPUs (AMD EPYC).", "rev-vdW-DF2 single point on a slab in our DFT code, with a search for lower electronic states, 3 runs (90 to 105 atoms): 27 to 270 s each on 16 vCPUs (AMD EPYC).", "r²SCAN+rVV10 single point on a slab in our DFT code, with a search for lower electronic states, 2 runs (90 to 105 atoms): 126 to 178 s each on 16 vCPUs (AMD EPYC).", "optB88-vdW single point on a slab in our DFT code, with a search for lower electronic states, 2 runs (90 to 105 atoms): 44 to 72 s each on 16 vCPUs (AMD EPYC).", "RPBE single point on a slab in our DFT code, with a search for lower electronic states, 2 runs (90 to 105 atoms): 29 to 98 s each on 16 vCPUs (AMD EPYC, Intel Xeon).", "searches for saddles and their ends with a learned potential, and not DFT (105 atoms): 30 s on one shared H100.", "rev-vdW-DF2 force constants of an adsorbate by finite differences in our DFT code, 3 runs (105 atoms): 509 to 2,365 s each on 16 vCPUs (AMD EPYC, Intel Xeon)."]}